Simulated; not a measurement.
{"formula": "Ta5N6", "space_group": "P6_3/mcm", "property": "phonon spectrum", "method": {"name": "harmonic phonons by finite displacements in r²SCAN", "program": "The DFT code for the forces and phonopy 4.13 for the interpolation, with our own scripts for the force constants and sums", "known_error": "In our tests on crystals that r²SCAN makes metals without moments, the entropy at 298 K was typically 2% from the measured one and at worst 13% too low (13 crystals), the highest optical frequency at Γ, without any longitudinal shift, typically 4% and at worst 14% (14), and the zone's boundary wasn't tested."}, "notes": ["The force constants are from frozen waves at 4 distinct wavevectors, on a superlattice that is at least 10 Å across.", "The electrons are smeared by 0.15 eV, which weakens any anomaly that comes from the Fermi surface.", "The sums over the modes are given whether or not the crystal survives to each temperature, and leave out anharmonicity, thermal expansion and the electrons' part.", "The k-points can move a metal's low modes far: in our tests a denser mesh raised one by half in one metal, and made a large imaginary one real in another.", "An instability that the Fermi surface causes between the calculated wavevectors could be missed, as could a weak one to a uniform strain.", "The Debye temperature is that of a Debye spectrum with the same mean frequency, and can lie far from the usual one, which rests on the sound waves.", "The dispersion's lines are in the reciprocal axes of the conventional cell, and run from Γ up to the wave that doubles the primitive cell. A point with * is interpolated, which is least sure for the lowest branches, and can make a real mode imaginary.", "The values leave out spin–orbit coupling."], "structure": {"cell": {"a": 5.185, "c": 10.421}, "sites": [["Ta", "4d", "1/3", "2/3", 0], ["Ta", "6g", 0.3241, 0, 0.25], ["N", "12k", 0.3414, 0, 0.6214]], "relaxed_in": "r²SCAN", "starting_structure": "a measured one from the Crystallography Open Database"}, "values": {"has_imaginary_modes": false, "highest_frequency_cm-1": 684, "optical_frequencies_at_gamma_cm-1": [86, 86, 90, 90, 90, 100, 111, 111, 128, 128, 134, 134, 155, 181, 182, 182, 183, 183, 183, 187, 193, 213, 216, 216, 216, 219, 219, 438, 438, 484, 484, 487, 487, 488, 488, 505, 506, 534, 543, 543, 550, 552, 552, 566, 566, 568, 587, 602, 604, 605, 605, 605, 605, 615, 615, 620, 620, 631, 645, 664, 664, 673, 684], "frequencies_at_zone_boundary_cm-1": {"A": [53, 53, 53, 53, 96, 96, 98, 98, 105, 105, 105, 105, 129, 129, 129, 129, 179, 179, 182, 182, 182, 182, 185, 185, 215, 215, 217, 217, 217, 217, 464, 464, 464, 464, 489, 489, 489, 489, 495, 495, 546, 546, 547, 547, 547, 547, 578, 578, 578, 578, 578, 578, 590, 590, 607, 607, 607, 607, 649, 649, 649, 649, 657, 657, 672, 672], "M": [85, 87, 91, 94, 101, 106, 109, 111, 132, 132, 137, 143, 147, 150, 151, 157, 158, 162, 170, 170, 177, 179, 179, 184, 194, 199, 203, 204, 228, 235, 463, 467, 468, 480, 490, 497, 498, 503, 511, 516, 531, 532, 543, 545, 546, 546, 564, 573, 583, 583, 587, 590, 590, 595, 605, 611, 619, 624, 628, 630, 632, 642, 645, 658, 660, 669], "L": [86, 86, 95, 95, 101, 101, 118, 118, 125, 125, 140, 140, 148, 148, 153, 153, 165, 165, 166, 166, 178, 178, 181, 181, 199, 199, 202, 202, 231, 231, 471, 471, 472, 472, 484, 484, 504, 504, 511, 511, 540, 540, 546, 546, 555, 555, 566, 566, 577, 577, 581, 581, 588, 588, 604, 604, 629, 629, 636, 636, 638, 638, 646, 646, 660, 660]}, "dispersion_cm-1": {"(ζ, 0, 0)": {"ζ = 0": [0, 0, 0, 86, 86, 90, 90, 90, 100, 111, 111, 128, 128, 134, 134, 155, 181, 182, 182, 183, 183, 183, 187, 193, 213, 215, 215, 216, 219, 219, 438, 438, 484, 484, 487, 487, 488, 488, 505, 506, 534, 543, 543, 550, 552, 552, 566, 566, 568, 587, 602, 604, 605, 605, 605, 605, 615, 615, 620, 620, 631, 645, 664, 664, 673, 684], "ζ = 1/4*": [63, 65, 83, 89, 93, 96, 101, 113, 116, 123, 127, 128, 128, 135, 138, 159, 169, 173, 174, 177, 179, 180, 182, 184, 197, 201, 218, 219, 226, 230, 447, 449, 484, 485, 490, 493, 498, 499, 504, 504, 531, 539, 543, 544, 548, 550, 566, 568, 576, 589, 594, 594, 595, 595, 605, 609, 613, 618, 620, 625, 633, 651, 659, 662, 666, 673], "ζ = 1/2": [85, 87, 91, 94, 101, 106, 109, 111, 132, 132, 137, 143, 147, 150, 151, 157, 158, 162, 170, 170, 177, 179, 179, 184, 194, 199, 203, 204, 228, 235, 463, 467, 468, 480, 490, 497, 498, 503, 511, 516, 531, 532, 543, 545, 546, 546, 564, 573, 583, 583, 587, 590, 590, 595, 605, 611, 619, 624, 628, 630, 632, 642, 645, 658, 660, 669]}, "(ζ, ζ, 0)": {"ζ = 0": [0, 0, 0, 86, 86, 90, 90, 90, 100, 111, 111, 128, 128, 134, 134, 155, 181, 182, 182, 183, 183, 183, 187, 193, 213, 215, 215, 216, 219, 219, 438, 438, 484, 484, 487, 487, 488, 488, 505, 506, 534, 543, 543, 550, 552, 552, 566, 566, 568, 587, 602, 604, 605, 605, 605, 605, 615, 615, 620, 620, 631, 645, 664, 664, 673, 684], "ζ = 1/3*": [88, 91, 91, 93, 110, 110, 116, 116, 125, 131, 131, 143, 148, 150, 162, 162, 164, 164, 167, 167, 168, 168, 173, 184, 204, 204, 215, 215, 216, 221, 466, 466, 472, 488, 488, 491, 491, 511, 511, 511, 528, 537, 546, 546, 546, 553, 558, 567, 567, 589, 589, 590, 590, 599, 613, 613, 616, 629, 629, 631, 631, 639, 642, 652, 652, 676], "ζ = 1/2": [85, 87, 91, 94, 101, 106, 109, 111, 132, 132, 137, 143, 147, 150, 151, 157, 158, 162, 170, 170, 177, 179, 179, 184, 194, 199, 203, 204, 228, 235, 463, 467, 468, 480, 490, 497, 498, 503, 511, 516, 531, 532, 543, 545, 546, 546, 564, 573, 583, 583, 587, 590, 590, 595, 605, 611, 619, 624, 628, 630, 632, 642, 645, 658, 660, 669]}, "(0, 0, ζ)": {"ζ = 0": [0, 0, 0, 86, 86, 90, 90, 90, 100, 111, 111, 128, 128, 134, 134, 155, 181, 182, 182, 183, 183, 183, 187, 193, 213, 215, 215, 216, 219, 219, 438, 438, 484, 484, 487, 487, 488, 488, 505, 506, 534, 543, 543, 550, 552, 552, 566, 566, 568, 587, 602, 604, 605, 605, 605, 605, 615, 615, 620, 620, 631, 645, 664, 664, 673, 684], "ζ = 1/4*": [28, 28, 49, 74, 74, 92, 98, 98, 99, 110, 110, 128, 128, 132, 132, 139, 178, 182, 182, 183, 183, 184, 186, 188, 214, 215, 216, 216, 218, 218, 446, 446, 478, 478, 486, 486, 491, 491, 499, 501, 539, 544, 544, 549, 551, 551, 568, 568, 570, 587, 593, 594, 594, 597, 606, 606, 609, 609, 634, 634, 641, 656, 660, 660, 669, 682], "ζ = 1/2": [53, 53, 53, 53, 96, 96, 98, 98, 105, 105, 105, 105, 129, 129, 129, 129, 179, 179, 182, 182, 182, 182, 185, 185, 215, 215, 217, 217, 217, 217, 464, 464, 464, 464, 489, 489, 489, 489, 495, 495, 546, 546, 547, 547, 547, 547, 578, 578, 578, 578, 578, 578, 590, 590, 607, 607, 607, 607, 649, 649, 649, 649, 657, 657, 672, 672]}}, "density_of_states": {"bin_width_cm-1": 40, "percent_of_modes": [0, 2, 11, 11, 15, 7, 0, 0, 0, 0, 0, 5, 10, 9, 12, 10, 8, 0]}, "mean_frequency_cm-1": 378, "mean_frequency_by_element_cm-1": {"Ta": 161, "N": 558}, "debye_temperature_of_the_mean_frequency_K": 725, "widest_gap_cm-1": 203, "branch_groups": [{"branches": 30, "range_cm-1": [0, 235], "kinetic_energy_percent": {"Ta": 97}}, {"branches": 10, "range_cm-1": [438, 516], "kinetic_energy_percent": {"N": 96}}, {"branches": 26, "range_cm-1": [528, 684], "kinetic_energy_percent": {"N": 98}}], "zero_point_energy_meV_per_atom": 70.3, "vibrational_free_energy_meV_per_atom": {"50 K": 70, "100 K": 68, "200 K": 59, "298 K": 42, "600 K": -43, "1000 K": -211}, "vibrational_entropy_J_per_K_mol_atoms": {"50 K": 1.4, "100 K": 5.3, "200 K": 12.9, "298 K": 19.4, "600 K": 34.1, "1000 K": 46.1}, "isochoric_heat_capacity_J_per_K_mol_atoms": {"50 K": 3.4, "100 K": 8.1, "200 K": 14.3, "298 K": 18.4, "600 K": 22.9, "1000 K": 24.2}, "isochoric_specific_heat_at_298_K_J_per_g_K": 0.204, "mean_on_site_force_constant_N_per_m": {"Ta": 342, "N": 264}, "rms_displacement_along_one_axis_at_298_K_Å": {"Ta": 0.05, "N": 0.058}, "rms_displacement_along_one_axis_at_0_K_Å": {"Ta": 0.026, "N": 0.048}, "rms_displacement_by_axis_at_298_K_Å": {"Ta": {"c": 0.05, "perpendicular to c": 0.05}, "N": {"c": 0.059, "perpendicular to c": 0.058}}}, "ground_state": {"method": "r²SCAN", "program": "dft", "energy_above_hull_meV_per_atom": 18, "magnetic_order": "none"}, "notes_on_the_results": {"notes": ["The zone's boundary is listed only where a wave doubles the cell. The softest mode there has 93% of its kinetic energy on Ta, and moves the atoms mostly perpendicular to c. Ta moves furthest."]}, "run_times": {"this_property": ["r²SCAN single point (22 atoms, 256 k-points): 18 s on 4 vCPUs (AMD EPYC).", "r²SCAN single point, 32 runs: from 32 s (22 atoms, 256 k-points) to 1.8 min (44 atoms, 128 k-points) on 16 vCPUs, summing to 40 min.", "phonopy, phonon spectrum and thermal properties from given force constants (22 atoms): 2 s on 4 vCPUs (Intel Xeon).", "phonopy, phonon density of states from given force constants (22 atoms): 1 s on 4 vCPUs (Intel Xeon).", "phonopy, phonon dispersion from given force constants (22 atoms): 2 s on 4 vCPUs (Intel Xeon).", "Together these used 11 vCPU-hours."]}}